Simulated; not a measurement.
{"formula": "C10H13BiCl2O2", "space_group": "P-1", "property": "band gap", "method": {"name": "HSE06, without phonons or spin–orbit coupling, but for the values that name the coupling", "program": "dft", "known_error": "In our tests on crystals of molecules or rare-gas atoms, HSE06's gap was 2 to 4.6 eV narrower than our G₀W₀'s and 3.8 narrower than one measured band gap, though 0.3 above one edge of absorption."}, "notes": ["The change that spin–orbit coupling makes to the gap is from HSE06 made self-consistent with it.", "Coordinates of k are in the reciprocal axes of the conventional cell."], "structure": {"cell": {"a": 8.327, "b": 8.783, "c": 9.289, "alpha": 66.95, "beta": 78.52, "gamma": 76.65}, "sites": [["H", "2i", 0.001, 0.5071, 0.2108], ["H", "2i", 0.0271, 0.2864, 0.2541], ["H", "2i", 0.0904, 0.7505, 0.933], ["H", "2i", 0.1128, 0.7957, 0.0988], ["H", "2i", 0.1303, 0.5941, 0.3741], ["H", "2i", 0.1996, 0.3931, 0.1618], ["H", "2i", 0.2401, 0.0278, 0.0524], ["H", "2i", 0.2919, 0.7094, 0.9944], ["H", "2i", 0.3225, 0.4848, 0.3118], ["H", "2i", 0.317, 0.6616, 0.527], ["H", "2i", 0.3717, 0.2846, 0.988], ["H", "2i", 0.3909, 0.5739, 0.7956], ["H", "2i", 0.4177, 0.9526, 0.941], ["C", "2i", 0.0869, 0.3877, 0.2462], ["C", "2i", 0.1711, 0.7929, 0.9834], ["C", "2i", 0.214, 0.4729, 0.4023], ["C", "2i", 0.2658, 0.4191, 0.5628], ["C", "2i", 0.2647, 0.2541, 0.6671], ["C", "2i", 0.2937, 0.0304, 0.9341], ["C", "2i", 0.3015, 0.2058, 0.8206], ["C", "2i", 0.3139, 0.5336, 0.6089], ["C", "2i", 0.345, 0.3216, 0.8679], ["C", "2i", 0.3544, 0.4838, 0.7607], ["Bi", "2i", 0.2257, 0.059, 0.5837], ["O", "2i", 0.1283, 0.35, 0.3996], ["O", "2i", 0.191, 0.9589, 0.8791], ["Cl", "2i", 0.1029, 0.9244, 0.3357], ["Cl", "2i", 0.4692, 0.1486, 0.3109]], "relaxed_in": "r²SCAN+rVV10", "starting_structure": "a measured one from the Crystallography Open Database"}, "values": {"band_gap_eV": 4.37, "gap_type": "direct", "valence_top_at": "zone-boundary point k = (0.5, 0.5, 0)", "conduction_bottom_at": "zone-boundary point k = (0.5, 0.5, 0)", "least_direct_gap_eV": 4.37, "band_gap_with_spin_orbit_eV": 3.91, "gap_type_with_spin_orbit": "indirect, but nearly direct", "least_direct_gap_with_spin_orbit_eV": 3.92}, "ground_state": {"method": "r²SCAN+rVV10", "program": "dft", "energy_above_hull_meV_per_atom": 192, "band_gap_eV": 3.68, "band_gap_with_spin_orbit_eV": 3.24, "magnetic_order": "none"}, "notes_on_the_results": {"notes": ["The conduction bands are as low at a point near k = (0.33, −0.33, 0), to within 0.01 eV."]}, "run_times": {"this_property": ["HSE06 single point with band energies (56 atoms, 12 k-points, bands at 7 k-points): 32 s on 32 vCPUs (Intel Xeon).", "HSE06 single point with band energies (56 atoms, 8 k-points, bands at 3 k-points): 21 s on 16 vCPUs (AMD EPYC).", "HSE06+SOC single point with band energies (56 atoms, 8 k-points, bands at 3 k-points): 3.6 min on 32 vCPUs (Intel Xeon).", "Together these used 2.3 vCPU-hours."]}}